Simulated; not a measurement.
{"material": "amorphous HfSiO₄", "defect": "Fe in place of Hf", "method": "These results are calculated by density functional theory, in the hybrid HSE06 unless a key names another functional. The film is modelled by 6 periodic cells, with no surface, which were chosen from 8 for a low energy, a wide gap and few dangling bonds. First the learned potential PET-MAD-S 1.6 quenched them from the melt at about 70 K/ps, with springs to keep hot anions from pairing. r²SCAN then aged each by keeping whichever of over 100 local disturbances lowered it, and r²SCAN+rVV10 relaxed it to zero stress. Plain r²SCAN then relaxed its atoms once more. Each site is a random Hf atom of a cell. The film only relaxes about the defect, and isn't melted or annealed with it, so an impurity that was there during growth may be bonded otherwise. Our plane-wave PAW DFT code relaxed each charge at fixed volume and spin, first in r²SCAN (500 eV) from distorted starts and from the neighbouring charges' structures, and then in HSE06 (450 eV) from the best of those, at Γ. Spin–orbit coupling and zero-point motion are left out. Charged cells have Kumagai and Oba's correction, and vertical levels that of Gake et al., both in our own code, with the film's dielectric constants from perturbation theory in r²SCAN, at Γ in one to three of its cells.", "known_error": "In our tests, mostly on vacancies, H and main-group guests in oxides and nitrides, a site's thermodynamic level in HSE06 moved by 0.05 eV in VASP at the same structures (root mean square), by 0.2 in a cell four times as large, and by 0.2 with 60% more starts, which moved a mean of six sites by 0.1. Most hardly moved, and a few by 1 eV or more. Those starts moved HSE06's vertical levels by 0.4 eV, and formation energies in both HSE06 and r²SCAN by 0.2, apart from two sites in Si₃N₄. Where we compared them, HSE06's gaps of such cells lay from about 1.5 eV under measured ones (SiO₂ and AlN) to about 1 over (Nb₂O₅), so whether a level near an edge is in a real film's gap isn't settled.", "check_against_measurements": "In HSE06, eleven vertical levels in amorphous oxides were 0.9 eV from measured absorption, photoemission and detrapping energies (root mean square), which misses our bar of 0.6, though an absorption also has the attraction that these leave out. The error in a change was 1.2 eV, against 2.1 for predicting none. HSE06's thermodynamic levels in two silicate glasses failed against redox potentials in melts: under 80% of pairs were in order, and changes were worse than predicting none. A melt compensates each charge and these cells don't, and the errors follow the defect's charge, by about 1 eV for each unit.", "definitions": "A level is the Fermi level at which two relaxed charges are equal in energy, whatever barrier lies between them. A vertical level keeps the atoms of its first charge, and has no attraction between electron and hole. Each method's edges are its own highest filled and lowest empty levels of the same cell with nothing added. They can be tail states, and they and the film's own traps can lie on the miscoordinated atoms that a fast quench leaves. U is the level at which a charge gains an electron less that at which it loses one. It is given only at sites where every carrier is on or beside the defect, and the spin on the Fe changes in both steps with no bond between anions made or broken, so its mean needn't be the difference of the mean levels. A carrier counts as spread if under about half of it lies in a sphere of 15 atoms' volume. So small a cell can't hold a shallow, hydrogen-like state. A state with no unpaired electron is spin-restricted. Each method has its own state of each charge, which is the lowest that it found, except that one with a spread carrier has to be 0.7 eV lower to count, and one with a carrier trapped elsewhere 0.5 eV. Charges that weren't tried can be lower, as the film itself can trap further carriers. A bond is any contact within 0.45 Å of the covalent radii's sum that no third atom bridges at over 80°. Formation energies have the Fermi level at the method's own valence edge, and exchange atoms with bcc Fe and hcp Hf. They leave out what the glass itself gained, where undoing the defect shows a gain. If the Fe held all the change, its formal valence would be the charge plus 4. An atom's spin or share is that in its Voronoi cell.", "charges_tried": ["+1", "0", "−1", "−2", "−3"], "site": "2 of 6", "place_angstrom": [2.91, 9.06, 1.54], "bonds_of_the_Hf_that_was_there_in_r2scan": "O at 1.98, O at 2.00, O at 2.01, O at 2.07, O at 2.15, O at 2.36 Å", "the_host_cells_atoms_by_number_of_bonds_in_r2scan": {"Hf": {"5": 3, "6": 8, "7": 5, "8": 2}, "O": {"2": 35, "3": 32, "4": 5}, "Si": {"4": 18}}, "structure_before_relaxing_made_from_the_r2scan_host": {"lattice_angstrom": [[11.216, -0.168, -0.146], [-0.168, 11.274, -0.493], [-0.139, -0.49, 11.715]], "positions_angstrom": {"Hf1": [1.93, 1.25, 8.39], "Hf2": [10.09, 8.39, 4.92], "Hf3": [0.16, 4.84, 1.02], "Hf4": [9.53, 5.81, 10.0], "Hf5": [2.87, 10.13, 9.76], "Hf6": [6.29, 4.38, 2.33], "Hf7": [3.73, 6.86, 9.02], "Hf8": [10.75, 9.46, 1.72], "Hf9": [5.75, 0.67, 1.84], "Hf10": [1.45, 8.65, 7.02], "Hf11": [9.83, 2.53, 3.53], "Hf12": [9.43, 9.12, 8.58], "Hf13": [6.83, 5.53, 8.17], "Hf14": [1.08, 7.36, 10.75], "Hf15": [6.08, 7.21, 0.32], "Hf16": [0.97, 0.13, 5.03], "Hf17": [6.47, 8.53, 9.3], "O18": [9.74, 5.62, 2.14], "O19": [7.27, 0.01, 6.18], "O20": [1.06, 9.47, 5.3], "O21": [1.35, 10.7, 2.19], "O22": [5.61, 6.73, 10.04], "O23": [9.31, 8.12, 2.23], "O24": [11.22, 6.27, -0.28], "O25": [7.49, 9.39, 7.6], "O26": [4.58, 8.04, 1.12], "O27": [2.6, 1.83, 1.89], "O28": [9.45, 2.21, 8.17], "O29": [4.78, 4.81, 3.42], "O30": [7.71, 4.03, 3.76], "O31": [6.89, 4.81, 6.34], "O32": [3.09, 2.79, 7.92], "O33": [0.94, 1.02, 6.74], "O34": [7.64, 3.45, 0.33], "O35": [2.51, 5.75, 4.5], "O36": [10.19, -0.3, 8.95], "O37": [7.93, 9.89, 9.94], "O38": [8.47, 1.25, 4.09], "O39": [7.17, 4.47, 9.86], "O40": [9.7, 3.88, 11.03], "O41": [3.83, 0.64, 9.33], "O42": [7.16, 6.43, 2.04], "O43": [5.62, 9.14, 5.75], "O44": [0.48, 1.97, 9.48], "O45": [6.55, 2.37, 5.43], "O46": [9.89, 2.95, 1.48], "O47": [4.76, 4.96, 8.35], "O48": [11.25, 4.01, 7.08], "O49": [0.69, 6.78, 6.68], "O50": [2.0, 0.77, -0.49], "O51": [8.05, 7.11, 8.97], "O52": [5.71, 2.35, 10.27], "O53": [11.26, 1.35, 3.76], "O54": [1.95, -0.84, 8.53], "O55": [7.51, 0.28, 1.08], "O56": [3.42, 7.96, 6.87], "O57": [9.55, 10.2, 0.39], "O58": [0.28, 7.05, 3.86], "O59": [8.51, 6.8, -0.02], "O60": [8.97, 4.82, 8.13], "O61": [2.76, 0.8, 4.42], "O62": [4.92, 6.66, 5.15], "O63": [4.0, 4.26, 5.93], "O64": [10.4, 7.92, 9.88], "O65": [4.52, 8.95, 9.31], "O66": [2.79, 6.28, 10.58], "O67": [2.41, 8.95, 11.32], "O68": [0.91, 8.43, 1.08], "O69": [9.02, 3.35, 5.86], "O70": [3.8, 10.9, 1.83], "O71": [0.2, 5.91, 9.16], "O72": [5.77, 7.29, 7.58], "O73": [6.1, 0.27, 3.76], "O74": [1.98, 8.13, 9.0], "O75": [10.45, 9.96, 3.64], "O76": [1.57, 5.7, 2.08], "O77": [9.32, 1.36, 10.7], "O78": [4.89, 0.57, -0.14], "O79": [2.42, 5.34, 7.86], "O80": [9.3, 6.49, 4.73], "O81": [10.82, 4.25, 3.93], "O82": [3.54, 2.85, -0.38], "O83": [6.97, 9.04, -0.13], "O84": [8.25, 8.99, 5.14], "O85": [5.72, 2.57, 1.97], "O86": [-0.79, 8.85, 7.06], "O87": [5.74, 5.06, 0.31], "O88": [2.63, 7.98, 3.17], "O89": [1.11, 3.29, 0.37], "Si90": [7.08, 0.92, 4.85], "Si91": [2.23, 2.15, 0.32], "Si92": [10.29, 5.73, 3.76], "Si93": [9.19, 3.06, 0.0], "Si94": [7.47, 3.69, 5.36], "Si95": [4.91, 7.8, 6.26], "Si96": [8.21, -0.95, 0.35], "Si97": [8.7, 6.79, 1.59], "Si98": [3.6, 4.21, 7.48], "Si99": [6.42, 3.61, 10.97], "Si100": [4.05, 5.35, 4.75], "Si101": [7.13, 9.71, 6.02], "Si102": [10.17, 1.27, 9.29], "Si103": [1.81, 6.64, 3.36], "Si104": [4.61, 1.87, -1.09], "Si105": [2.7, 0.56, 2.85], "Si106": [0.77, 5.55, 7.69], "Si107": [9.69, 3.58, 7.34], "Fe108": [2.91, 9.06, 1.54]}}, "gap_in_hse06_ev": 6.01, "gap_in_r2scan_ev": 4.84, "levels": [{"charges": "+1/0", "above_valence_edge_in_hse06_ev": 1.43, "below_conduction_edge_in_hse06_ev": 4.58, "above_valence_edge_in_r2scan_ev": 0.02}, {"charges": "0/−1", "above_valence_edge_in_hse06_ev": 1.59, "below_conduction_edge_in_hse06_ev": 4.42, "above_valence_edge_in_r2scan_ev": 1.43}, {"charges": "−1/−2", "above_valence_edge_in_hse06_ev": 4.26, "below_conduction_edge_in_hse06_ev": 1.75, "above_valence_edge_in_r2scan_ev": 3.69}, {"charges": "−2/−3", "above_valence_edge_in_hse06_ev": 6.73, "below_conduction_edge_in_hse06_ev": -0.72, "above_valence_edge_in_r2scan_ev": 5.61, "notes_on_hse06": ["Here it lies above the conduction edge, so charge −3 is at best metastable."]}], "vertical_levels": [{"from_charge": "+1", "to_charge": "0", "above_valence_edge_in_hse06_ev": 3.55, "below_conduction_edge_in_hse06_ev": 2.46}, {"from_charge": "0", "to_charge": "−1", "above_valence_edge_in_hse06_ev": 3.11, "below_conduction_edge_in_hse06_ev": 2.9}, {"from_charge": "−1", "to_charge": "0", "above_valence_edge_in_hse06_ev": 0.29, "below_conduction_edge_in_hse06_ev": 5.72}, {"from_charge": "−1", "to_charge": "−2", "above_valence_edge_in_hse06_ev": 5.38, "below_conduction_edge_in_hse06_ev": 0.63}, {"from_charge": "−2", "to_charge": "−1", "above_valence_edge_in_hse06_ev": 3.11, "below_conduction_edge_in_hse06_ev": 2.9}, {"from_charge": "−3", "to_charge": "−2", "above_valence_edge_in_hse06_ev": 5.52, "below_conduction_edge_in_hse06_ev": 0.49}], "u_by_charge_in_hse06_ev": {"−1": 2.66, "−2": 2.47}, "states_in_hse06": [{"charge": "+1", "unpaired_electrons": 5, "carriers": "on or beside the defect", "lowest_of_the_charges_tried_at_fermi_levels": "below 1.43 eV", "formation_energy_in_r2scan_ev": 7.09, "correction_included_in_hse06_ev": -0.01, "bonds_of_the_added_Fe": "O at 1.79, O at 1.90, O at 1.92, O at 1.97 Å", "new_bonds_between_anions": ["O67–O68 at 1.44 Å"], "atoms_with_most_spin": [{"atom": "Fe108", "spin": 4.23}, {"atom": "O26", "spin": 0.27, "from_the_added_atom_angstrom": 1.8, "bonds": "Fe at 1.79, Hf at 1.93 Å"}, {"atom": "O70", "spin": 0.14, "from_the_added_atom_angstrom": 1.9, "bonds": "Si at 1.67, Fe at 1.90, Hf at 2.16 Å"}, {"atom": "O88", "spin": 0.13, "from_the_added_atom_angstrom": 1.9, "bonds": "Si at 1.64, Fe at 1.92, Hf at 2.33 Å"}], "other_minima": [{"uncorrected_energy_over_this_in_hse06_ev": 0.78, "unpaired_electrons": 3, "carriers": "some trapped elsewhere in the film"}, {"uncorrected_energy_over_this_in_hse06_ev": 0.9, "unpaired_electrons": 3, "carriers": "some trapped elsewhere in the film"}, {"uncorrected_energy_over_this_in_hse06_ev": 1.25, "unpaired_electrons": 5}, {"uncorrected_energy_over_this_in_hse06_ev": 1.39, "unpaired_electrons": 3}, {"uncorrected_energy_over_this_in_hse06_ev": 1.42, "unpaired_electrons": 5}], "unpaired_electrons_tried_in_either_method": [1, 3, 5], "starts": {"HSE06": 7, "r²SCAN": 15}, "largest_force_ev_per_angstrom": 0.038, "relaxed_positions_of_atoms_that_moved_over_0.15_angstrom": {"Hf1": [2.06, 1.29, 8.24], "Hf2": [9.73, 8.36, 4.76], "Hf8": [10.99, 9.37, 1.73], "Hf14": [1.04, 7.21, 10.58], "O20": [1.55, 9.53, 5.25], "O21": [1.25, 10.88, 2.16], "O23": [9.44, 8.03, 2.36], "O24": [11.17, 6.47, -0.07], "O26": [4.63, 7.93, 1.27], "O27": [2.75, 1.84, 1.85], "O29": [4.78, 4.98, 3.38], "O32": [3.22, 2.81, 7.64], "O34": [7.71, 3.35, 0.24], "O35": [2.85, 6.65, 4.14], "O37": [8.05, 9.78, 9.99], "O43": [5.44, 9.35, 5.98], "O44": [0.62, 1.91, 9.41], "O47": [4.74, 5.04, 8.2], "O49": [0.65, 6.81, 6.85], "O57": [9.56, 10.0, 0.55], "O58": [0.22, 6.96, 4.0], "O62": [5.13, 6.84, 5.17], "O63": [3.67, 4.68, 5.76], "O64": [10.33, 7.77, 9.63], "O65": [4.48, 8.94, 9.45], "O67": [2.2, 8.87, 11.59], "O68": [0.9, 9.47, -0.06], "O71": [0.19, 5.74, 9.29], "O75": [10.61, 9.83, 3.66], "O76": [1.5, 5.57, 2.2], "O77": [9.51, 1.34, 10.71], "O81": [10.76, 4.17, 4.05], "O84": [7.95, 9.0, 5.07], "O86": [-0.84, 8.94, 6.8], "O88": [1.65, 8.22, 2.29], "Si98": [3.54, 4.32, 7.33], "Si100": [4.09, 5.73, 4.61], "Si101": [7.0, 9.82, 6.08], "Si103": [1.61, 6.83, 3.15], "Fe108": [3.25, 9.02, 1.59]}}, {"charge": "0", "unpaired_electrons": 4, "carriers": "on or beside the defect", "lowest_of_the_charges_tried_at_fermi_levels": "above 1.43 eV and below 1.59 eV", "formation_energy_in_r2scan_ev": 7.11, "bonds_of_the_added_Fe": "O at 1.77, O at 1.77, O at 1.82, O at 1.93, O at 1.99 Å", "atoms_with_most_spin": [{"atom": "Fe108", "spin": 3.48}, {"atom": "O26", "spin": 0.15, "from_the_added_atom_angstrom": 1.8, "bonds": "Fe at 1.82, Hf at 1.89 Å"}, {"atom": "O70", "spin": 0.12, "from_the_added_atom_angstrom": 2.0, "bonds": "Si at 1.64, Fe at 1.99, Hf at 2.16 Å"}, {"atom": "O88", "spin": 0.1, "from_the_added_atom_angstrom": 1.8, "bonds": "Si at 1.62, Fe at 1.77 Å"}], "other_minima": [{"uncorrected_energy_over_this_in_hse06_ev": 0.99, "unpaired_electrons": 4}], "unpaired_electrons_tried_in_either_method": [0, 2, 4], "starts": {"HSE06": 2, "r²SCAN": 13}, "largest_force_ev_per_angstrom": 0.026, "relaxed_positions_of_atoms_that_moved_over_0.15_angstrom": {"Hf9": [5.54, 0.6, 1.9], "O21": [1.01, 10.97, 2.13], "O26": [4.45, 7.92, 1.08], "O27": [2.86, 1.7, 1.91], "O35": [2.58, 5.98, 4.4], "O53": [11.16, 1.47, 4.0], "O55": [7.29, 0.14, 1.17], "O58": [0.31, 7.14, 3.75], "O61": [2.73, 0.61, 4.38], "O67": [2.59, 8.81, 11.36], "O70": [3.64, 10.63, 1.79], "O73": [5.96, 0.31, 3.82], "O88": [2.66, 8.15, 2.96], "O89": [1.15, 3.2, 0.56], "Si103": [1.84, 6.78, 3.21], "Si105": [2.64, 0.37, 2.8], "Fe108": [2.91, 8.83, 1.34]}}, {"charge": "−1", "unpaired_electrons": 5, "carriers": "on or beside the defect", "lowest_of_the_charges_tried_at_fermi_levels": "above 1.59 eV and below 4.26 eV", "formation_energy_in_r2scan_ev": 8.55, "correction_included_in_hse06_ev": 0.35, "bonds_of_the_added_Fe": "O at 1.84, O at 1.86, O at 1.89, O at 1.95 Å", "atoms_with_most_spin": [{"atom": "Fe108", "spin": 4.25}, {"atom": "O26", "spin": 0.18, "from_the_added_atom_angstrom": 1.9, "bonds": "Hf at 1.86, Fe at 1.86 Å"}, {"atom": "O88", "spin": 0.17, "from_the_added_atom_angstrom": 1.8, "bonds": "Si at 1.58, Fe at 1.84 Å"}, {"atom": "O67", "spin": 0.14, "from_the_added_atom_angstrom": 1.9, "bonds": "Fe at 1.89, Hf at 2.00, Hf at 2.13 Å"}], "unpaired_electrons_tried_in_either_method": [1, 3, 5], "starts": {"HSE06": 1, "r²SCAN": 16}, "largest_force_ev_per_angstrom": 0.03, "relaxed_positions_of_atoms_that_moved_over_0.15_angstrom": {"Hf9": [5.6, 0.63, 1.89], "O21": [1.06, 10.98, 2.15], "O26": [4.68, 7.91, 1.12], "O27": [2.8, 1.76, 1.88], "O35": [2.55, 5.94, 4.42], "O53": [11.18, 1.49, 4.01], "O55": [7.34, 0.16, 1.13], "O68": [0.78, 8.52, 1.0], "O70": [3.71, 10.74, 1.8], "O88": [2.61, 8.15, 3.0], "Si103": [1.83, 6.8, 3.25], "Fe108": [3.14, 8.92, 1.41]}}, {"charge": "−2", "unpaired_electrons": 4, "carriers": "on or beside the defect", "lowest_of_the_charges_tried_at_fermi_levels": "above 4.26 eV", "formation_energy_in_r2scan_ev": 12.24, "correction_included_in_hse06_ev": 1.07, "bonds_of_the_added_Fe": "O at 1.89, O at 1.91, O at 2.00, O at 2.06 Å", "atoms_with_most_spin": [{"atom": "Fe108", "spin": 3.67}], "other_minima": [{"uncorrected_energy_over_this_in_hse06_ev": 0.07, "unpaired_electrons": 4}], "unpaired_electrons_tried_in_either_method": [0, 2, 4], "starts": {"HSE06": 2, "r²SCAN": 17}, "largest_force_ev_per_angstrom": 0.022, "relaxed_positions_of_atoms_that_moved_over_0.15_angstrom": {"Hf8": [10.63, 9.58, 1.71], "Hf9": [5.57, 0.62, 1.91], "Hf14": [1.12, 7.46, 10.87], "Hf15": [6.25, 7.03, 0.22], "O21": [0.99, 11.03, 2.15], "O26": [4.87, 7.73, 1.16], "O35": [2.53, 5.92, 4.44], "O42": [7.27, 6.26, 1.99], "O53": [11.15, 1.51, 4.08], "O55": [7.29, 0.14, 1.11], "O57": [9.42, 10.28, 0.34], "O68": [0.54, 8.55, 0.95], "O70": [3.68, 10.86, 1.75], "O83": [6.96, 8.95, -0.28], "O88": [2.63, 8.18, 3.06], "Si103": [1.85, 6.84, 3.28], "Si105": [2.59, 0.48, 2.74], "Fe108": [3.34, 8.85, 1.44]}}, {"charge": "−3", "unpaired_electrons": 3, "carriers": "on or beside the defect", "formation_energy_in_r2scan_ev": 17.85, "correction_included_in_hse06_ev": 2.06, "bonds_of_the_added_Fe": "O at 1.92, O at 1.97, O at 1.98, O at 2.17 Å", "atoms_with_most_spin": [{"atom": "Fe108", "spin": 3.27}, {"atom": "Hf14", "spin": -0.3, "from_the_added_atom_angstrom": 2.8, "bonds": "O at 2.05, O at 2.06, O at 2.06, O at 2.07, O at 2.19, O at 2.50, O at 2.80 Å"}], "other_minima": [{"uncorrected_energy_over_this_in_hse06_ev": -0.44, "unpaired_electrons": 5, "carriers": "some trapped elsewhere in the film"}, {"uncorrected_energy_over_this_in_hse06_ev": -0.44, "unpaired_electrons": 3, "carriers": "some trapped elsewhere in the film"}], "unpaired_electrons_tried_in_either_method": [1, 3, 5], "starts": {"HSE06": 3, "r²SCAN": 18}, "largest_force_ev_per_angstrom": 0.031, "relaxed_positions_of_atoms_that_moved_over_0.15_angstrom": {"Hf4": [9.68, 5.95, 9.99], "Hf8": [10.56, 9.58, 1.76], "Hf9": [5.54, 0.61, 1.92], "Hf14": [1.33, 7.43, 11.06], "Hf15": [6.2, 7.05, 0.23], "O21": [0.96, 10.98, 2.21], "O22": [5.68, 6.65, 9.92], "O23": [9.11, 8.19, 2.33], "O24": [11.4, 6.2, -0.37], "O26": [4.85, 7.79, 1.15], "O27": [2.58, 1.73, 1.75], "O33": [1.1, 0.94, 6.8], "O42": [7.25, 6.24, 1.97], "O44": [0.42, 2.12, 9.39], "O50": [1.98, 0.96, -0.79], "O52": [5.82, 2.19, 10.3], "O53": [11.13, 1.49, 4.13], "O55": [7.25, 0.14, 1.1], "O57": [9.39, 10.33, 0.38], "O67": [2.31, 9.2, 11.44], "O68": [0.4, 8.51, 1.02], "O75": [10.39, 9.98, 3.79], "O83": [6.97, 8.95, -0.28], "O88": [2.67, 8.12, 3.07], "Si103": [1.86, 6.82, 3.29], "Si105": [2.57, 0.43, 2.73], "Fe108": [3.16, 8.79, 1.34]}}]}